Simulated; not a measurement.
{"formula": "Zn4TeSe3", "space_group": "R3m", "property": "point defect", "of": {"defect": "Al on Zn's site", "site": ["Zn", "3a", 0, 0, 0]}, "method": {"name": "HSE06 supercell at one k-point, with the atoms held where r²SCAN+rVV10 left them after a search in PBEsol, and corrected for its size", "program": "VASP 6.6.1, with our DFT code for the band gap and the permittivities, and pydefect 0.10.1 for the correction", "known_error": "Twenty donors' levels were 0.13 eV from measured ones on average, but the eight deeper than 0.1 eV were 0.3 off and the worst 1.2."}, "notes": ["Charges from +1 to −1 were calculated, in a supercell of 56 atoms whose images lie 10.8 Å apart. There, at one mean-value k-point, away from Γ, VASP relaxed twelve defect structures with PBEsol, and then, with r²SCAN+rVV10, the best at each charge that the defect held. A relaxation stops, often at its first step in the second functional, once it is predicted to gain under 4 meV more in the first or 8 meV in the second, and that gain is counted. One that runs out of steps may have up to 50 meV left. The size correction (after Kumagai and Oba) uses a static permittivity of 9.6 to 9.8 by axis. Of three sites it is on the one that is lowest at a charge of +1, by 0.02 and 0.04 eV in PBEsol. Its other charges were started only there, and on another site its levels may differ. Of the four sites that Zn has, only three were calculated.", "Only the nearest neighbours are listed, so longer bonds may be left out.", "A shallow level's depth isn't the hybrid's own, since the model takes its mass and permittivity from the study in r²SCAN.", "The remaining notes are on the crystal's structure and ground state.", "Without spin–orbit coupling, a narrow gap in r²SCAN+rVV10 of a compound of Sb, Te, Hg or Tl can be too wide as well as too narrow.", "With spin–orbit coupling a gap in r²SCAN+rVV10 is usually too narrow, so it needn't be nearer the real one than the gap without."], "caution": "Some of these results are doubtful; see the notes after them.", "values": {"host_band_gap_eV": 1.52, "stable_charges": [1, 0], "transition_levels": [{"charges": "+1/0", "above_valence_band_eV": 1.5, "below_conduction_band_eV": 0.02, "kind": "shallow donor"}]}, "structure": {"cell": {"a": 4.07, "c": 39.843}, "sites": [["Zn", "3a", 0, 0, 0], ["Zn", "3a", 0, 0, 0.2418], ["Zn", "3a", 0, 0, 0.4943], ["Zn", "3a", 0, 0, 0.7469], ["Te", "3a", 0, 0, 0.3077], ["Se", "3a", 0, 0, 0.061], ["Se", "3a", 0, 0, 0.5557], ["Se", "3a", 0, 0, 0.8083]], "relaxed_in": "r²SCAN+rVV10", "starting_structure": "a calculated one from the Alexandria database"}, "ground_state": {"method": "r²SCAN+rVV10", "program": "our DFT code", "energy_above_hull_meV_per_atom": 23, "magnetic_order": "none"}, "notes_on_the_results": {"notes": ["VASP then ran HSE06 on two of the defect's structures and on the perfect cell, with the atoms held. Those are the states that were stable in r²SCAN or might become so, and the hybrid hasn't tested any other charge. The valence-band top is the perfect cell's highest level, moved by r²SCAN's step from its k-point to the true top, and the gap of 1.5 eV is HSE06's by our DFT code. These values leave out spin–orbit coupling, which narrows the ground state's gap by 0.27 eV.", "As the Fermi level rises through the gap, the defect's charge goes from +1 to 0. (+1/0) is shallow: no deeper state of its electron was found, and a hydrogen-like model with a calculated band mass of 0.14 free-electron masses binds it by roughly 0.02 eV. No negative state was found to be stable in the gap.", "Counting from the valence-band top, the study from r²SCAN+rVV10's energies, in the same gap, has (+1/0) shallow, about 0.02 eV from the conduction-band bottom by a hydrogen-like model.", "At a charge of +1, it has 1 Se at 2.40 Å and 3 Te at 2.56 Å, where Zn had 1 Se at 2.43 Å and 3 Te at 2.56 Å.", "In HSE06 some of the charge is in a band at a charge of 0, so that state is left out.", "These further numbers aren't settled. A state at a charge of 0 isn't counted, since some of the charge is in a band. If it is counted, then by HSE06's own states, at +1 and 0, (+1/0) lies 0.91 eV inside the conduction band. The energy of so spread an electron depends on the cell. At its one k-point, the perfect crystal's lowest empty level lies 1.21 eV above the conduction-band bottom, and the electron gains up to 0.10 eV by exchange with itself."]}, "run_times": {"this_property": ["Our DFT code, r²SCAN single point, 2 runs (8 atoms): 8 s (64 k-points) and 9 s (256 k-points) on 4 vCPUs.", "Our DFT code, r²SCAN single point with band energies, 3 runs (8 atoms): from 7 s (64 k-points, bands at 3 k-points) to 22 s (64 k-points, bands at 48 k-points) on 4 vCPUs, summing to 36 s.", "Our DFT code, HSE06 single point (8 atoms, 100 k-points): 50 s on 16 vCPUs (AMD EPYC).", "Our DFT code, r²SCAN DFPT Γ-point phonons, permittivity and Born charges with their ground state (8 atoms, 128 k-points, 432-point k-mesh for the density and further k-points of its own for the field's response): 63 s on 16 vCPUs (AMD EPYC).", "pydefect, finite-size charge corrections, 12 runs: 1 to 3 s each on 4 vCPUs (AMD EPYC), summing to 28 s.", "Its runs, timed or not, include those on the perfect crystal, and the semilocal search for the defect's structures."]}}